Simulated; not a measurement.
{"formula": "Mn2Pd9Te", "space_group": "P4/mmm", "property": "magnetocrystalline anisotropy and orbital moments", "method": {"name": "r²SCAN with spin–orbit coupling, in the projected form, by second variation, summed by tetrahedra", "program": "dft", "known_error": "On 20 ferromagnetic metals in our tests, given their measured structures and orders, it had the measured easy direction for 16 and the anisotropy constant within a factor of two for 10, but another order can reverse its sign. r²SCAN has no unique form for spins that can tilt. On 60 random magnets with small cells, in the DFT code but with smearing, older PAW data and coarser k-meshes, the spin–orbit part in its multicollinear form, which we trust less, differed from the projected form's by a median of 21%, and had the other sign for 6. In the projected form, second variation came within 10% of self-consistent runs for 56 of the 58 of those that had both."}, "notes": ["The anisotropy field is 2K/M, the magnetic hardness is √(K/μ₀M²), and the bound on the energy product is for a coercivity as large as that field.", "The anisotropy is for 0 K, and includes the dipolar energy. We haven't tested the orbital moments against measurements.", "An element's sites are numbered as they come in the structure.", "The remaining notes are on the crystal's structure and ground state.", "r²SCAN can give a metal moments that are too large, or that the real one lacks, and can choose the wrong order."], "caution": "The crystal's structure or ground state is in some doubt; see the notes after the results.", "values": {"anisotropy_constant_MJ_per_m3": 0.71, "anisotropy_energy_meV_per_magnetic_atom": 0.41, "easy_axis": "c", "direction_is_clear_of_the_k_point_error": true, "anisotropy_field_T": 2.7, "magnetic_hardness_parameter": 1.46, "bound_on_the_energy_product_kJ_per_m3": 83, "spin_magnetisation_T": 0.65, "orbital_moments_μB": {"spins along c": {"Mn": 0.012, "Pd1": 0.006, "Pd2": 0.022, "Pd3": 0.019, "Pd4": 0.025, "Te": 0.002}, "spins along a": {"Mn": 0.013, "Pd1": 0.011, "Pd2": 0.019, "Pd3": 0.023, "Pd4": 0.017, "Te": 0.002}}}, "structure": {"cell": {"a": 3.947, "c": 11.911}, "sites": [["Mn", "2g", 0, 0, 0.3405], ["Pd", "1c", 0.5, 0.5, 0], ["Pd", "2e", 0, 0.5, 0.5], ["Pd", "2h", 0.5, 0.5, 0.3377], ["Pd", "4i", 0, 0.5, 0.1757], ["Te", "1a", 0, 0, 0]], "relaxed_in": "r²SCAN", "starting_structure": "a calculated one from the Alexandria database"}, "ground_state": {"method": "r²SCAN", "program": "dft", "energy_above_hull_meV_per_atom": 41, "magnetic_order": "ferromagnetic", "kind_of_order_is_decided_in_this_method": false}, "notes_on_the_results": {"notes": ["Spin–orbit coupling is added to the collinear state by second variation. In r²SCAN the spin moments within atomic spheres are Mn 4.20, Pd1 0.08, Pd2 0.26, Pd3 0.26, Pd4 0.17, Te 0.04 μB.", "The easy axis is c. Spins at right angles to it, along a, cost 0.41 meV per magnetic atom more, so K = 0.71 MJ/m³, to within about 0.10 from the k-points and how they are summed.", "In meV per magnetic atom, the energy along a less that along c is made of +0.338 from spin–orbit coupling in second variation with smearing, +0.114 from removing the smearing and −0.042 from the dipolar fields between the atoms (without a sample's shape). Half the change in each element's spin–orbit energy is Mn +0.010, Pd +0.230, Te +0.042. That splits what two elements cause together equally between them, and would add up to the first part if second order were exact.", "Orbital moments are means over a site's atoms, projected on orthogonalised (Löwdin) atomic orbitals, in second variation, and positive where parallel to the atom's spin.", "The dipolar part is summed over the spin density of the run without spin–orbit coupling. It leaves out each atom's field on itself, taking an atom to be all the points that lie nearest to it.", "In its projected form, r²SCAN sees the spin density only along the direction that is being tested, so a tilt of the spins away from that direction has no exchange field.", "The finest k-mesh has 5,400 points. The directions' energies are summed on it by tetrahedra, which have no smearing but converge more slowly with the k-mesh. The density, the spin and orbital moments and the elements' shares have a Gaussian smearing of 0.1 eV. The PAW data and the cutoff, of 528 eV, are the defaults of the DFT code.", "The remaining notes are on the crystal's structure and ground state.", "The magnetic order is undecided, since the lowest states are too close to rank with confidence."]}, "run_times": {"this_property": ["r²SCAN single point (12 atoms, 200 k-points, spin-polarised): 19 s on 4 vCPUs (Intel Xeon).", "NumPy and SciPy, dipolar sum over the spin density: 5 s on 4 vCPUs (Intel Xeon).", "r²SCAN single point with force-theorem magnetic anisotropy, continued from the converged state, 2 runs (12 atoms, 200 k-points, spin-polarised): 2.6 min (1,600-point k-mesh for the non-self-consistent bands) and 6.3 min (5,400-point k-mesh for the non-self-consistent bands) on 4 vCPUs (Intel Xeon).", "Together these used 37 vCPU-minutes."]}}